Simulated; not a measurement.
{"formula": "ReB4", "space_group": "P6_3/mmc", "property": "the elastic constants, and the bulk, shear and Young's moduli", "method": {"name": "small strains, starting from the crystal as relaxed in LDA", "program": "our DFT code", "run_in": "LDA", "as_run": ["Our DFT code strained the relaxed crystal, in LDA."], "in_general": "The cell is strained slightly along each independent direction, its atoms are relaxed, and the elastic constants are read from the stresses, in the ground state's own method and magnetic order. The moduli are Hill's means for a dense polycrystal at 0 K. They say how a perfect crystal gives at first, and nothing of when it yields or breaks. Our DFT code, VASP or ABINIT gives the forces and stresses, and our own scripts fit the constants to them. Outside our DFT code they also relax the atoms, and they correct VASP's stress for its cutoff."}, "notes": ["Our DFT code strained the relaxed crystal, in LDA."], "values": {"bulk_modulus_in_GPa": 336, "shear_modulus_in_GPa": 242, "Young's_modulus_in_GPa": 586}, "structure": {"cell": {"a": 2.896, "c": 10.72}, "sites": [["Re", "2c", "1/3", "2/3", 0.25], ["B", "4f", "1/3", "2/3", 0.0418], ["B", "4f", "1/3", "2/3", 0.6153]], "relaxed_in": "LDA", "starting_structure": "a guess, made by putting its elements into the structure of WB4 from the Open Quantum Materials Database"}, "notes_on_the_results": {"notes": ["Elastic constants in GPa (atoms relaxed under strains of about 2%, x along a and y in the plane of a and b): C₁₁ = 612, C₁₂ = 141, C₁₃ = 133, C₃₃ = 1077, C₄₄ = 195.", "A polycrystal, by Hill's mean: bulk modulus 336 GPa, shear modulus 242 GPa, Young's modulus 586 GPa, Poisson's ratio 0.21."]}, "run_times": {"this_calculation": ["Our DFT code, LDA relaxation in a fixed cell for the elastic constants, 4 runs (10 atoms, 3,703 k-points): from 5 s (4 steps) to 30 s (6 steps) on 16 vCPUs, summing to 70 s."]}}